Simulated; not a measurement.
{"material": "amorphous SiO₂/largely crystalline HfO₂ with an oxide layer of 75% W and 25% Nb", "family": "dipole layers between amorphous silica and largely crystalline hafnia", "design": {"dopant": "W", "codopant": "Nb", "share": 25}, "added_cations_1e14_per_cm2": {"Nb": 1.81, "W": 5.44}, "method": "Learned potentials made this structure. NEP89 quenched the two films, and PET-MAD relaxed them, and then, with every mass set to 25 u, melted the middle of the stack at 5000 K, held it at 3200 K for 4.5 ps, cooled it to 1400 K in 9 ps and then to 100 K, and relaxed it. r²SCAN at 500 eV (PAW, Γ point, dipole correction) then relaxed it for up to 12 steps, towards 0.12 eV/Å. Atoms tagged 0 stayed where the potentials put them, and those tagged 2 moved as one body. The undoped stacks' and crystalline oxides' values were calculated beforehand in the DFT code, with the same PAW files. A threshold shift is the vacuum step of a blank, which is the same stack with a layer of HfO₂, less this stack's.", "check_against_measurements": "This method missed its check: for six elements, differences between mean shifts were 0.32 V off, where 0.25 was allowed and predicting no change gives 0.44. That supports a large change's direction, and not its size. The other quantities are unchecked. No measured shift was compared for Nb. No measured shift was compared for W.", "limits": "There is no silicon channel, gate metal or fixed charge, and the layer was put at the interface by hand. The potentials have no explicit long-range electrostatics. PET-MAD's energies favour large dipoles more than r²SCAN's do, so it probably exaggerates differences between layers. The slab's free faces can set its gap. The melt's height is fixed by an assumed volume for each oxide, which the added thickness mostly repeats.", "note": "This is one small glass. Its step scatters from glass to glass by 0.6 to 1.2 V, depending on the layer, so only the mean of many is a prediction. A state's shares are as the DFT code divides it among the atoms, and another division would give other shares.", "zero_of_the_shifts": "The blank only adds HfO₂ to HfO₂, which should shift nothing, yet its vacuum step lies 0.26 ± 0.05 V from that of the stack with no layer, for an unknown cause. So the zero of these shifts is unsure by about that much, and those from the blank were mostly more negative than the measured ones. This layer's mean shift is negative from the blank and positive from the stack with no layer, so the calculation doesn't show which way it moves a threshold.", "threshold_shift_of_all_cells_V": {"mean": -0.154, "standard_error": 0.077, "cells": 127, "mean_from_the_stack_with_no_layer": 0.11}, "r2SCAN": {"vacuum_step_hafnia_less_silica_eV": -2.118, "slab_gap_eV": 2.53, "highest_filled_state_shares": {"O": 0.96, "Si": 0.0, "Hf": 0.01, "W": 0.01, "Nb": 0.02}, "lowest_empty_state_shares": {"O": 0.37, "Si": 0.0, "Hf": 0.05, "W": 0.57, "Nb": 0.0}, "threshold_shift_V": 0.823, "largest_force_left_eV_per_angstrom": 0.098, "dopants": {"Nb": {"effective_coordination_number": 4.07, "oxygen_bond_angstrom": 1.892, "share_of_its_oxygens_on_Si": 0.0, "share_of_its_oxygens_on_Hf": 0.4}, "W": {"effective_coordination_number": 4.64, "oxygen_bond_angstrom": 1.839, "share_of_its_oxygens_on_Si": 0.07, "share_of_its_oxygens_on_Hf": 0.52}}, "Si_O_Si_bridges": 47, "oxygens_on_one_Si": 2, "O_O_bonds": 0}, "structure_from_the_learned_potentials": {"cell_angstrom": [10.5, 10.5, 31.0], "elements": "O O Si O O O O Si O O O Si O O O Si O Si Si O O O O O O O Si O Si Si O O O Si O O Si O Si O Si O O O O Si O O Si O Si O O O O Si O O Si O O Si Si O O Si Si O Si Si O O O O Hf O O O O O O O O O Hf Hf O Hf Hf O O Hf O Hf O O O Hf O Hf Hf O O O O O O Hf Hf O O O Hf Hf O O Hf O Hf O O Hf O O O Hf O O O O Hf Hf O Hf O O O Hf O O O O Hf Hf O O O W O O O O Nb O O O O W O O O O O O W O O W Nb O O W O O W", "tags": "1000100110000110010010110010011010101111100110011111001110000100111100112212111222122212111221121121212122212211121212112222122111122211211121211111111111111111111111111111111", "positions_angstrom": [[6.403, 9.06, 10.158], [10.329, 9.98, 5.718], [3.38, 1.358, 6.421], [6.757, 5.049, 8.615], [0.559, 9.248, 10.283], [6.169, 8.656, 5.918], [4.841, 9.188, 8.1], [3.468, 9.141, 12.033], [4.038, 5.477, 16.715], [3.032, 5.545, 5.493], [8.821, 7.913, 5.794], [7.364, 7.682, 6.461], [7.902, 3.769, 6.646], [8.425, 7.376, 10.374], [3.383, 1.944, 10.758], [0.332, 0.782, 6.536], [10.494, 8.426, 7.826], [4.263, 2.044, 9.41], [10.331, 9.633, 8.915], [9.469, 2.91, 8.642], [9.218, 3.798, 11.057], [4.723, 3.605, 9.242], [5.225, 6.107, 10.597], [5.403, 0.884, 9.589], [10.488, 4.592, 6.938], [1.016, 7.548, 5.527], [10.294, 3.34, 9.967], [3.54, 8.05, 6.155], [9.413, 3.357, 7.081], [5.445, 6.709, 12.151], [9.868, 2.416, 13.351], [0.295, 0.471, 8.14], [0.507, 2.159, 10.822], [10.304, 8.426, 6.196], [5.315, 5.365, 13.084], [1.853, 0.997, 6.101], [0.422, 9.161, 11.905], [4.346, 7.848, 12.478], [3.502, 1.689, 12.368], [7.288, 3.61, 13.255], [0.501, 1.709, 12.408], [9.912, 2.078, 6.214], [6.963, 6.157, 6.158], [6.716, 4.108, 10.976], [0.838, 4.499, 9.419], [3.625, 4.202, 6.259], [1.872, 6.428, 7.658], [1.923, 8.732, 12.341], [7.752, 8.523, 9.462], [3.782, 9.378, 10.446], [5.769, 4.738, 9.85], [0.127, 0.135, 12.483], [3.558, 1.579, 8.028], [3.666, 2.724, 5.569], [4.638, 2.726, 12.932], [5.083, 9.781, 9.574], [3.824, 0.11, 12.688], [4.324, 0.111, 5.954], [2.386, 6.914, 6.175], [5.187, 4.408, 6.626], [7.48, 7.823, 8.061], [8.431, 7.246, 11.991], [4.714, 9.126, 6.499], [2.556, 3.998, 7.482], [9.697, 8.191, 12.433], [8.002, 4.318, 11.934], [5.63, 3.841, 13.593], [2.011, 2.006, 12.951], [6.7, 4.818, 7.004], [1.29, 4.928, 7.894], [6.873, 7.478, 12.445], [8.748, 9.784, 9.269], [6.43, 5.788, 25.443], [1.18, 8.542, 23.682], [9.701, 3.366, 19.829], [1.171, 5.815, 23.491], [2.95, 4.692, 21.848], [4.739, 7.595, 20.035], [6.641, 6.279, 18.215], [4.684, 8.544, 23.671], [4.682, 0.569, 23.486], [6.43, 0.538, 25.438], [6.36, 4.702, 21.827], [2.927, 5.79, 25.437], [9.932, 9.662, 23.98], [8.178, 1.825, 25.075], [10.01, 4.419, 18.079], [8.179, 7.074, 25.073], [1.248, 0.719, 21.397], [2.867, 10.349, 18.213], [5.396, 3.804, 15.198], [4.68, 1.827, 25.069], [4.678, 3.293, 23.68], [4.696, 0.854, 21.4], [4.523, 4.675, 20.039], [9.93, 8.227, 25.507], [6.076, 8.834, 18.074], [8.217, 0.865, 21.353], [6.428, 8.23, 25.494], [4.649, 6.142, 21.412], [4.679, 7.079, 25.064], [6.464, 7.182, 21.68], [6.427, 2.979, 25.504], [6.412, 1.985, 21.667], [1.176, 3.29, 23.679], [9.927, 5.785, 25.443], [8.186, 8.539, 23.682], [9.896, 8.696, 19.972], [9.925, 4.409, 23.972], [9.926, 2.977, 25.5], [8.1, 4.696, 19.939], [7.981, 2.241, 19.818], [8.204, 6.102, 21.361], [2.926, 4.41, 23.972], [10.101, 7.181, 21.379], [2.933, 8.229, 25.494], [3.09, 8.748, 19.734], [9.933, 0.537, 25.452], [4.896, 0.076, 17.591], [3.058, 9.987, 21.785], [2.927, 2.978, 25.5], [2.933, 9.662, 23.969], [8.185, 0.563, 23.494], [4.681, 5.814, 23.487], [9.866, 4.643, 21.793], [1.178, 1.826, 25.072], [2.934, 0.538, 25.436], [2.568, 7.154, 21.015], [10.061, 1.92, 21.324], [6.489, 9.953, 21.758], [6.386, 3.465, 20.183], [6.43, 4.41, 23.974], [8.176, 3.286, 23.68], [1.176, 7.076, 25.071], [8.628, 5.715, 12.451], [4.8, 10.119, 19.748], [8.177, 5.813, 23.491], [1.123, 5.833, 21.43], [2.923, 2.125, 21.627], [9.859, 9.917, 21.8], [1.175, 0.567, 23.491], [8.171, 7.585, 19.877], [6.436, 9.662, 23.969], [6.453, 8.637, 20.148], [7.02, 1.406, 14.495], [1.229, 9.651, 20.096], [1.464, 1.476, 16.51], [10.256, 6.034, 17.355], [0.046, 9.841, 17.89], [8.305, 9.137, 17.029], [1.792, 1.795, 19.592], [8.323, 3.579, 15.744], [7.061, 7.449, 17.016], [4.296, 9.3, 16.215], [6.807, 0.886, 17.605], [4.334, 1.905, 16.768], [10.022, 1.69, 18.498], [3.868, 7.461, 16.33], [8.323, 10.108, 19.677], [3.01, 7.736, 17.949], [9.264, 1.005, 15.936], [8.803, 6.608, 16.423], [5.713, 7.222, 15.727], [2.809, 7.391, 15.021], [4.629, 3.717, 16.919], [1.291, 4.257, 20.072], [4.623, 2.24, 19.867], [3.027, 3.422, 20.124], [8.559, 0.332, 17.612], [0.201, 7.175, 18.712], [1.052, 5.86, 16.274], [8.534, 2.199, 14.746], [3.146, 3.607, 18.288], [5.974, 3.725, 18.015], [1.211, 0.754, 18.018]]}, "structure_after_r2SCAN": {"cell_angstrom": [10.5, 10.5, 31.0], "elements": "O O Si O O O O Si O O O Si O O O Si O Si Si O O O O O O O Si O Si Si O O O Si O O Si O Si O Si O O O O Si O O Si O Si O O O O Si O O Si O O Si Si O O Si Si O Si Si O O O O Hf O O O O O O O O O Hf Hf O Hf Hf O O Hf O Hf O O O Hf O Hf Hf O O O O O O Hf Hf O O O Hf Hf O O Hf O Hf O O Hf O O O Hf O O O O Hf Hf O Hf O O O Hf O O O O Hf Hf O O O W O O O O Nb O O O O W O O O O O O W O O W Nb O O W O O W", "tags": "1000100110000110010010110010011010101111100110011111001110000100111100112212111222122212111221121121212122212211121212112222122111122211211121211111111111111111111111111111111", "positions_angstrom": [[6.416, 9.039, 10.162], [10.329, 9.98, 5.718], [3.38, 1.358, 6.421], [6.757, 5.049, 8.615], [0.59, 9.239, 10.267], [6.169, 8.656, 5.918], [4.841, 9.188, 8.1], [3.531, 9.11, 12.022], [5.131, 5.449, 16.996], [3.032, 5.545, 5.493], [8.821, 7.913, 5.794], [7.364, 7.682, 6.461], [7.902, 3.769, 6.646], [8.455, 7.358, 10.353], [3.481, 1.9, 10.77], [0.332, 0.782, 6.536], [10.494, 8.426, 7.826], [4.305, 2.03, 9.39], [10.331, 9.633, 8.915], [9.469, 2.91, 8.642], [9.271, 3.724, 11.069], [4.723, 3.605, 9.242], [5.252, 6.059, 10.616], [5.455, 0.874, 9.54], [10.488, 4.592, 6.938], [1.016, 7.548, 5.527], [10.332, 3.318, 9.952], [3.54, 8.05, 6.155], [9.413, 3.357, 7.081], [5.492, 6.66, 12.157], [10.105, 2.463, 13.335], [0.295, 0.471, 8.14], [0.608, 2.146, 10.775], [10.304, 8.426, 6.196], [5.416, 5.316, 13.104], [1.853, 0.997, 6.101], [0.469, 9.148, 11.885], [4.383, 7.799, 12.447], [3.638, 1.633, 12.37], [7.391, 3.525, 13.237], [0.646, 1.684, 12.347], [9.912, 2.078, 6.214], [6.963, 6.157, 6.158], [6.766, 4.063, 10.956], [0.847, 4.502, 9.418], [3.625, 4.202, 6.259], [1.872, 6.428, 7.658], [1.974, 8.738, 12.339], [7.764, 8.512, 9.462], [3.81, 9.381, 10.438], [5.794, 4.707, 9.855], [0.177, 0.134, 12.452], [3.558, 1.579, 8.028], [3.666, 2.724, 5.569], [4.763, 2.663, 12.954], [5.112, 9.775, 9.565], [3.952, 0.054, 12.695], [4.324, 0.111, 5.954], [2.386, 6.914, 6.175], [5.187, 4.408, 6.626], [7.48, 7.823, 8.061], [8.472, 7.215, 11.965], [4.714, 9.126, 6.499], [2.556, 3.998, 7.482], [9.743, 8.168, 12.41], [8.052, 4.259, 11.922], [5.769, 3.787, 13.59], [2.139, 1.931, 12.931], [6.7, 4.818, 7.004], [1.29, 4.928, 7.894], [6.916, 7.447, 12.42], [8.755, 9.78, 9.286], [7.424, 5.719, 25.474], [2.174, 8.473, 23.713], [10.714, 3.219, 19.888], [2.165, 5.746, 23.522], [3.91, 4.61, 21.878], [5.732, 7.496, 20.097], [7.583, 6.131, 18.389], [5.677, 8.475, 23.701], [5.676, 0.5, 23.516], [7.424, 0.469, 25.469], [7.362, 4.617, 21.816], [3.921, 5.721, 25.468], [10.926, 9.593, 24.011], [9.172, 1.756, 25.106], [11.097, 4.13, 18.07], [9.172, 7.005, 25.103], [2.228, 0.621, 21.436], [3.869, 10.234, 18.286], [5.653, 3.692, 15.195], [5.674, 1.758, 25.1], [5.672, 3.224, 23.711], [5.705, 0.751, 21.429], [5.466, 4.562, 20.082], [10.923, 8.158, 25.538], [7.089, 8.662, 18.156], [9.182, 0.778, 21.387], [7.421, 8.161, 25.525], [5.636, 6.048, 21.446], [5.673, 7.01, 25.095], [7.475, 7.091, 21.714], [7.421, 2.91, 25.535], [7.396, 1.908, 21.664], [2.169, 3.221, 23.71], [10.92, 5.716, 25.474], [9.179, 8.47, 23.713], [10.888, 8.573, 20.167], [10.919, 4.34, 24.003], [10.92, 2.908, 25.531], [9.142, 4.572, 19.948], [8.98, 2.128, 19.849], [9.187, 5.98, 21.393], [3.92, 4.341, 24.003], [11.012, 7.14, 21.633], [3.927, 8.16, 25.524], [4.092, 8.643, 19.797], [10.927, 0.468, 25.482], [5.879, -0.049, 17.625], [4.041, 9.927, 21.816], [3.921, 2.909, 25.53], [3.926, 9.593, 24.0], [9.179, 0.494, 23.525], [5.674, 5.745, 23.518], [10.868, 4.564, 21.813], [2.172, 1.757, 25.102], [3.928, 0.469, 25.467], [3.603, 7.092, 21.17], [11.034, 1.823, 21.402], [7.472, 9.871, 21.807], [7.391, 3.378, 20.146], [7.423, 4.342, 24.005], [9.17, 3.217, 23.711], [2.17, 7.007, 25.102], [8.668, 5.68, 12.41], [5.816, 10.002, 19.796], [9.171, 5.744, 23.522], [2.074, 5.82, 21.394], [3.901, 2.064, 21.729], [10.862, 9.839, 21.856], [2.169, 0.498, 23.522], [9.21, 7.448, 19.889], [7.43, 9.593, 24.0], [7.466, 8.522, 20.192], [7.568, 1.229, 14.668], [2.203, 9.545, 20.131], [2.399, 1.3, 16.578], [11.408, 5.843, 17.679], [1.029, 9.645, 17.899], [9.252, 9.049, 17.004], [2.779, 1.658, 19.676], [8.65, 3.608, 15.727], [8.096, 7.27, 17.188], [5.351, 9.157, 16.26], [7.781, 0.741, 17.786], [5.337, 1.743, 16.897], [11.023, 1.468, 18.614], [4.934, 7.324, 16.455], [9.312, 9.964, 19.771], [3.986, 7.668, 18.034], [9.986, 1.143, 16.029], [9.973, 6.518, 16.842], [6.8, 7.067, 15.86], [3.904, 7.152, 15.134], [5.442, 3.59, 17.068], [2.275, 4.129, 20.138], [5.565, 2.142, 19.923], [3.997, 3.312, 20.252], [9.526, 0.204, 17.66], [1.384, 6.761, 19.246], [2.18, 5.809, 16.563], [8.992, 2.173, 14.852], [4.028, 3.496, 18.328], [6.904, 3.574, 18.038], [2.182, 0.564, 18.083]]}, "run_times": ["melt and quench of 2 cells with the learned potential PET-MAD, 64 runs (175 atoms): 2,221 to 6,387 s each on 4 vCPUs (AMD EPYC, Intel Xeon).", "r²SCAN relaxation, 128 runs (175 atoms): 112 to 1,471 s each on 16 vCPUs (AMD EPYC, Intel Xeon).", "HSE06 single point, 4 runs (175 atoms): 628 to 1,194 s each on 16 vCPUs (AMD EPYC, Intel Xeon)."]}